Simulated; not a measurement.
{"material": "P-3m1 Sb₂Te(0001) on Pnma IrGe(101)", "family": "joints between two conductors", "design": {"substrate": "IrGe", "film": "Sb2Te", "fit": 1}, "method": "One abrupt interface between two stoichiometric slabs in vacuum, at 0 K, with the film strained to the substrate. Indices are on the axes of each space group's standard setting. Each crystal was relaxed beforehand in r²SCAN+rVV10 in VASP. The learned potential PET-MAD ranked its faces and endings, and with D3 chose the arrangement, and but for magnetic metals and some other magnets set the film's thinning and inner displacements and each slab's far face, which DFT holds as they are. r²SCAN+rVV10 in our DFT code (PAW, 480 eV, dipole correction) relaxed up to 6 Å on each side of the interface, and the same atoms of each slab alone, for up to three pairs of endings. The values are those of the pair with the highest work of separation less the cost of its two cuts, which is the potential's less what the bare slabs gain in DFT.", "check_against_measurements": {"summary": "The works were compared with published values for 30 pairs. The 6 pairs of solid elements, whose values rest on estimated surface energies, were 0.27 J/m² off (root mean square), but the 24 of a metal on a carbide, nitride or boride, mostly measured as liquid drops and then raised by 28% (the median by which the solid metals' calculated surface energies exceed their liquids' measured surface tensions), were 1.3 J/m² too high on average, and their differences hardly beat predicting none (1.15 against 1.26 J/m²). The work functions of 41 faces, nearly all of elements, were 0.31 eV off, and 0.11 eV too low on average. Works between other compounds, and the distance, are unchecked. About a fifth of the library was added after this comparison: most of its magnets, ordered alloys and semimetals, every crystal of over 24 atoms, and those with Pr, Nd or a noble gas.", "properties": {"work of separation": {"bar": "missed, with an error in a change of 1.18 J/m², against a bar of 0.45 and 1.44 for predicting no change", "least_change_taken_as_resolved": "1.45 J/m²"}, "contact potential": {"bar": "missed, with an error in a change of 0.41 eV, against a bar of 0.30 and 0.82 for predicting no change", "least_change_taken_as_resolved": "0.45 eV"}}}, "warnings": ["Nothing tests how far the two crystals would react in time, or whether this interface could be grown. Other faces, endings or oxygen contents can give very different values."], "caution": "Some of these results are doubtful; see the notes after them.", "substrate": {"formula": "IrGe", "space_group": "Pnma", "lattice_lengths_A": [5.56, 3.551, 6.255], "face": "(101)", "cells_in_the_ending": 1, "outer_planes_before_relaxing": "Ge, Ir₂Ge at 0.7 Å, Ir₂Ge at 2.5 Å", "on_the_relaxed_bare_face": "each element's outermost atom lies at a depth of 0.0 Å for Ge and 0.6 Å for Ir", "bare_work_function_eV": 5.03}, "film": {"formula": "Sb2Te", "space_group": "P-3m1", "lattice_lengths_A": [4.316, 4.316, 17.768], "face": "(0001)", "cells_in_the_ending": 1, "outer_planes_before_relaxing": "Sb, Sb at 1.5 Å", "on_the_relaxed_bare_face": "each element's outermost atom lies at a depth of 0.0 Å for Sb and 8.4 Å for Te", "note": "The lattice lengths are the unstrained crystal's, and the bare levels the strained film's.", "bare_work_function_eV": 4.01}, "fit": "4 cells of Sb₂Te(0001) on 2 of IrGe(101), with [1-100] along [010], in 59.4 Å² and 84 atoms; the film is strained by −3.0% and −5.0% in the plane and +6.3% along its normal", "values": {"work_of_separation_J_per_m2": 1.63, "shortest_distance_across_A": 2.56, "contact_potential_eV": -1.02}, "standard_errors": {}, "definitions": {"work_of_separation_J_per_m2": "The energy to part the interface into two relaxed slabs, with the film still strained.", "shortest_distance_across_A": "The shortest distance between an atom of the substrate and one of the film.", "contact_potential_eV": "The film's work function less the substrate's, on the bare faces that join."}, "search": ["the learned potential PET-MAD, with D3's dispersion, relaxed 32 placings of 2 pairs of endings, and has a work of separation of 1.59 J/m² for this one", "IrGe ends, before relaxing and in one cell of its face, in Ge, Ir₂Ge at 0.7 Å, Ir₂Ge at 2.5 Å", "Sb₂Te ends, before relaxing and in one cell of its face, in Sb, Sb at 1.5 Å"], "other_endings": ["in the same DFT with Sb₂Te ending in Te, Sb at 1.7 Å, which ranks 0.30 J/m² behind: contact potential −1.01 eV and work of separation 1.34 J/m², with a bare work function of 4.02 eV for Sb₂Te and Te–Ir nearest across (its joined cell's furthest atom, of Te, moved 2.43 Å; less sure, for a rearranged joined cell)"], "bonding": "shortest distance across 2.56 Å (Sb–Ir, the film's atom first); contacts within 1.17 times their covalent radii and 0.7 Å of both atoms' shortest: Sb–Ir 10.1 per nm² at 2.56–2.71 Å, Sb–Ge 1.7 per nm² at 2.73 Å", "structure": {"cell_A": [[7.102, 0.0, 0.0], [0.0, 8.368, 0.0], [0.0, 0.0, 43.2]], "symbols": "Ge Ge Ir Ir Ir Ir Ge Ge Ge Ge Ir Ir Ir Ir Ge Ge Ge Ge Ir Ir Ir Ir Ge Ge Ge Ge Ir Ir Ir Ir Ge Ge Ge Ge Ir Ir Ir Ir Ge Ge Ge Ge Ir Ir Ir Ir Ge Ge Te Sb Te Sb Te Sb Sb Sb Sb Te Sb Te Sb Te Sb Sb Sb Sb Te Sb Te Sb Te Sb Sb Sb Sb Te Sb Te Sb Te Sb Sb Sb Sb", "substrate_atoms": 48, "positions_from_the_learned_potential_A": [[0.88, 4.12, 6.8], [0.88, 0.56, 7.33], [2.65, 2.37, 7.5], [0.89, 6.48, 7.65], [2.66, 8.37, 9.14], [0.89, 4.11, 9.25], [2.66, 5.87, 9.24], [2.66, 2.38, 9.94], [0.88, 0.28, 10.87], [0.89, 5.19, 11.52], [2.66, 6.91, 11.6], [0.89, 2.7, 11.65], [2.64, 4.68, 13.37], [0.89, 0.44, 13.36], [2.65, 2.19, 13.44], [2.66, 7.1, 14.07], [0.88, 5.04, 15.06], [0.91, 1.51, 15.69], [2.63, 3.24, 15.81], [0.91, 7.45, 15.87], [2.89, 0.92, 17.63], [0.74, 5.14, 17.63], [2.69, 6.78, 17.47], [2.61, 3.43, 18.17], [4.43, 4.12, 6.8], [4.43, 0.56, 7.33], [6.21, 2.37, 7.5], [4.44, 6.48, 7.65], [6.21, 8.37, 9.14], [4.44, 4.11, 9.25], [6.21, 5.87, 9.24], [6.21, 2.38, 9.94], [4.44, 0.28, 10.87], [4.44, 5.19, 11.52], [6.21, 6.91, 11.6], [4.44, 2.7, 11.65], [6.23, 4.68, 13.36], [4.43, 0.48, 13.35], [6.23, 2.19, 13.43], [6.21, 7.12, 14.09], [4.44, 5.02, 15.01], [4.44, 1.6, 15.61], [6.27, 3.22, 15.76], [4.41, 7.47, 15.78], [6.01, 0.98, 17.63], [4.54, 5.12, 17.5], [6.16, 6.93, 17.47], [6.15, 3.38, 18.16], [6.29, 0.5, 36.4], [5.13, 2.59, 34.64], [3.96, 0.5, 32.6], [6.35, 0.5, 30.58], [5.18, 2.59, 28.81], [3.97, 0.5, 26.02], [6.34, 0.51, 24.41], [4.97, 2.59, 21.66], [4.49, 0.52, 19.68], [6.29, 4.68, 36.4], [5.13, 6.78, 34.64], [3.96, 4.68, 32.6], [6.35, 4.68, 30.58], [5.18, 6.77, 28.81], [3.97, 4.68, 26.02], [6.35, 4.7, 24.38], [5.65, 6.89, 21.59], [3.91, 4.8, 20.11], [2.74, 2.59, 36.4], [1.58, 4.69, 34.64], [0.41, 2.59, 32.6], [2.8, 2.59, 30.58], [1.63, 4.68, 28.81], [0.41, 2.59, 26.02], [2.78, 2.59, 24.42], [0.72, 2.8, 21.5], [0.9, 1.0, 19.24], [2.74, 6.77, 36.4], [1.58, 0.5, 34.64], [0.41, 6.77, 32.6], [2.8, 6.77, 30.58], [1.63, 0.5, 28.81], [0.41, 6.77, 26.02], [2.81, 6.76, 24.41], [1.34, 7.91, 21.64], [0.81, 5.44, 20.24]], "relaxed_positions_A": [[0.88, 4.12, 6.8], [0.88, 0.56, 7.33], [2.65, 2.37, 7.5], [0.89, 6.48, 7.65], [2.66, 8.37, 9.14], [0.89, 4.11, 9.25], [2.66, 5.87, 9.24], [2.66, 2.38, 9.94], [0.88, 0.28, 10.87], [0.89, 5.19, 11.52], [2.66, 6.91, 11.6], [0.89, 2.7, 11.65], [2.64, 4.67, 13.37], [0.89, 0.44, 13.36], [2.65, 2.18, 13.43], [2.66, 7.08, 14.06], [0.88, 4.99, 15.07], [0.91, 1.5, 15.71], [2.65, 3.21, 15.78], [0.94, 7.43, 15.86], [2.85, 0.93, 17.63], [0.74, 5.13, 17.65], [2.69, 6.79, 17.51], [2.6, 3.46, 18.14], [4.43, 4.12, 6.8], [4.43, 0.56, 7.33], [6.21, 2.37, 7.5], [4.44, 6.48, 7.65], [6.21, 8.37, 9.14], [4.44, 4.11, 9.25], [6.21, 5.87, 9.24], [6.21, 2.38, 9.94], [4.44, 0.28, 10.87], [4.44, 5.19, 11.52], [6.21, 6.91, 11.6], [4.44, 2.7, 11.65], [6.24, 4.67, 13.36], [4.43, 0.47, 13.34], [6.22, 2.18, 13.44], [6.22, 7.09, 14.11], [4.45, 5.0, 15.01], [4.43, 1.56, 15.61], [6.24, 3.19, 15.77], [4.39, 7.46, 15.77], [5.99, 1.01, 17.67], [4.56, 5.16, 17.51], [6.17, 6.96, 17.46], [6.14, 3.41, 18.17], [6.29, 0.48, 36.48], [5.13, 2.58, 34.73], [3.96, 0.48, 32.68], [6.35, 0.48, 30.67], [5.18, 2.58, 28.9], [3.96, 0.48, 26.1], [6.35, 0.49, 24.5], [4.98, 2.63, 21.66], [4.45, 0.54, 19.7], [6.29, 4.67, 36.48], [5.13, 6.77, 34.73], [3.96, 4.67, 32.68], [6.35, 4.67, 30.67], [5.18, 6.76, 28.9], [3.96, 4.67, 26.1], [6.36, 4.67, 24.48], [5.62, 6.88, 21.59], [3.92, 4.79, 20.12], [2.74, 2.58, 36.48], [1.58, 4.67, 34.73], [0.41, 2.58, 32.68], [2.8, 2.58, 30.67], [1.63, 4.67, 28.9], [0.41, 2.58, 26.1], [2.8, 2.58, 24.51], [0.77, 2.91, 21.53], [0.89, 1.05, 19.27], [2.74, 6.76, 36.48], [1.58, 0.49, 34.73], [0.41, 6.76, 32.68], [2.8, 6.76, 30.67], [1.63, 0.49, 28.9], [0.41, 6.76, 26.1], [2.81, 6.75, 24.5], [1.29, 7.96, 21.78], [0.82, 5.52, 20.24]], "largest_force_eV_per_A": 0.031}, "notes_on_the_results": {"warnings": ["Sb₂Te has few states at its Fermi level, which its faces, strain or doping can therefore move, and it's calculated without spin–orbit coupling.", "The joined cell has rearranged, moving an atom of Sb in Sb₂Te by 2.0 Å, and another search could end elsewhere."]}, "run_times": ["structure search with the learned potential PET-MAD and D3 (84 atoms): 115 s on 16 vCPUs (Intel Xeon).", "r²SCAN+rVV10 relaxation of a slab in our DFT code, 5 runs (36 to 84 atoms): 26 to 246 s each on 16 vCPUs (AMD EPYC).", "r²SCAN+rVV10 single point of a slab in our DFT code, 2 runs (84 atoms): 285 to 317 s each on 60 vCPUs (Intel Xeon).", "r²SCAN+rVV10 single point of a slab in our DFT code, 3 runs (36 to 48 atoms): 98 to 146 s each on 16 vCPUs (AMD EPYC, Intel Xeon)."]}